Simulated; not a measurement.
{"material": "amorphous B₅₅C₄₅ at 1.719 g/cm³", "family": "covalent amorphous films", "design": {"base": "C", "second": "B", "second_percent": 55, "third": null, "third_percent": 0, "fourth": null, "fourth_percent": 0, "packing": 60}, "nominal_atomic_percent": {"B": 55.0, "C": 45.0}, "method": "Learned potentials (NEPs) cooled 6 melts of about 100 atoms (starting temperature 2900 to 3300 K) at 6.3 to 7.2 K/ps, at the design's density. Of several coolings of each, the amorphous one of lowest energy was annealed by the learned potential PET-MAD. The amorphous ones were 6 from NEP89. r²SCAN+rVV10 then relaxed each glass's atoms at 0 K. Springs hindered gas molecules from forming while it was hot, and where there is Si they also hinder any O from bonding to C or H. The density is an input. So fast a quench leaves far more dangling bonds than a real film has, and the composition may really crystallise or unmix. VASP then calculated the cells in r²SCAN+rVV10 at one k-point, without spin. A learned potential proposes how the ions follow a strain or a field, and directions in which it slides are pinned. That can leave one cell's modulus a fifth too high. The moduli are Voigt's averages, an upper bound. Neighbours are counted within 0.4 Å of the sum of their covalent radii but not across four-membered rings, and their means are over the atoms other than hydrogen. The mean bond length averages each kind of bond's median, and leaves out bonds to hydrogen. The formation energy is from the elements' crystals and molecules, with no correction. The electrons' responses are plain r²SCAN's. The spectrum is of independent electrons on a finer mesh, with the empty bands raised by HSE06's shift. The index is at 633 nm, from ε∞ in a finite field, with that spectrum's dispersion.", "check_against_measurements": {"summary": "Against measurements on deposited films, at their measured densities, this method's mean error, and its root-mean-square error in a change, were: Young's modulus 15% high and 31% (9 cases, and 4 with no value); index 31% high and 76% (10 cases, and 7 with no value); dielectric constant κ 4% low and 23% (13 cases, and 1 with no value). Over amorphous materials of all sorts, they were 1% high and 2% for 50 bond lengths, and 1% high and 13% for 53 coordination numbers. The index did no better than predicting no change. No formation energy or thermal conductivity was compared.", "properties": {"Young's modulus": {"bar": "missed, with an error in a change of 31%, against a bar of 22% and 143% for predicting no change", "least_change_taken_as_resolved": "37%"}, "dielectric constant κ": {"bar": "missed, with an error in a change of 23%, against a bar of 15% and 40% for predicting no change", "least_change_taken_as_resolved": "27%"}, "mean bond length": {"bar": "missed, with an error in a change of 2.7% among films, against a bar of 2% and 22% for predicting no change", "least_change_taken_as_resolved": "4%"}, "mean coordination number": {"bar": "missed, with an error in a change of 13% (15% among films), against a bar of 10% and 69% for predicting no change", "least_change_taken_as_resolved": "17%"}}, "failed": {"refractive index": "an error in a change of 76%, against a bar of 3.5% and 18% for predicting no change"}}, "caution": "Some of these results are doubtful; see the notes after them.", "density_g_per_cm3": {"mean": 1.719, "standard_error": 0.0, "cells": 4}, "youngs_modulus_gpa": {"mean": 160.072, "standard_error": 8.966, "cells": 3}, "mean_coordination": {"mean": 3.803, "standard_error": 0.024, "cells": 4}, "mean_bond_length_angstrom": {"mean": 1.63, "standard_error": 0.003, "cells": 4}, "formation_energy_ev_per_atom": {"mean": 0.424, "standard_error": 0.006, "cells": 4}, "pressure_gpa": {"mean": -4.061, "standard_error": 0.622, "cells": 4}, "neighbours": {"B": {"B": {"number": 1.826, "median_distance_angstrom": 1.817}, "C": {"number": 2.179, "median_distance_angstrom": 1.585}}, "C": {"B": {"number": 2.669, "median_distance_angstrom": 1.585}, "C": {"number": 0.888, "median_distance_angstrom": 1.435}}}, "notes_on_the_results": {"remarks": ["At this density 2 of the 6 melts ended with a large hole, or with no network that runs through the cell in all three directions, and are left out.", "Cell 1 gave no ions' response. The learned potential, which proposes the ions' moves, kept sliding into other minima.", "Cell 2 gave no response to a field. Its gap in r²SCAN is under 0.25 eV, which is too narrow for a finite field.", "Cell 3 gave no response to a field. Its gap in r²SCAN is under 0.25 eV, which is too narrow for a finite field.", "Cell 5 gave no elastic constants. The learned potential, which proposes the ions' moves, kept sliding into other minima.", "The cells that count have small voids, as 4% of their volume lies over 2.5 Å from any atom.", "HSE06's highest filled and lowest empty levels at Γ, which may be a defect's, lie 0.89, 0.35, 0.39 eV apart in the cells. It puts the six levels on each side of the gap 0.52 eV further apart, on average, than r²SCAN does."]}, "run_times": ["melt and quenches on learned NEPs in LAMMPS, and an anneal on PET-MAD-S 1.6, 6 runs (98 to 102 atoms): 3,216 to 5,613 s each on 4 vCPUs (AMD EPYC).", "r²SCAN+rVV10 relaxation in VASP, 4 runs (98 to 102 atoms): 411 to 1,648 s each on 16 vCPUs (AMD EPYC, Intel Xeon).", "r²SCAN response to a field in VASP (98 atoms): 959 s on 16 vCPUs (AMD EPYC).", "r²SCAN response to a field in VASP (again, by damped steps, as the Born charges had missed their sum rule) (98 atoms): 4,475 s on 16 vCPUs (AMD EPYC).", "a step, with no result: 374 s on 16 vCPUs (AMD EPYC).", "r²SCAN+rVV10 elastic constants in VASP, 3 runs (98 to 102 atoms): 977 to 1,977 s each on 16 vCPUs (AMD EPYC).", "HSE06 levels in VASP, 3 runs (98 to 102 atoms): 69 to 116 s each on 16 vCPUs (AMD EPYC).", "r²SCAN optical spectrum in VASP, 3 runs (98 to 102 atoms): 180 to 465 s each on 16 vCPUs (AMD EPYC, Intel Xeon).", "r²SCAN response to a field in VASP, with no result, 2 runs: 59 to 62 s each on 16 vCPUs (AMD EPYC).", "r²SCAN+rVV10 elastic constants in VASP, with no result: 226 s on 16 vCPUs (AMD EPYC)."]}